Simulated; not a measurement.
{"formula": "NiV2Se4", "space_group": "C2/m", "property": "electron–phonon coupling and superconductivity", "method": {"name": "An attempt at harmonic phonons and their coupling to the electrons by linear response in r²SCAN, without spin–orbit coupling, and then at the isotropic Eliashberg equations, with an assumed μ* of 0.13, the conventional value (arXiv:cond-mat/9604124), which we take at the phonons' root mean square energy", "program": "dft", "known_error": "In our tests on 39 superconductors it gave 0.3 to 5.5 times the measured transition temperature, and typically 1.3 times, on 20 its λ was typically 1.5 times the value inferred from experiment, and a few metals that hardly superconduct, or don't, got transitions of up to 12 K."}, "notes": ["The DFT code relaxed the crystal again in r²SCAN, where its volume is 8.4% smaller, its cell's proportions change by 7% and its atoms move by up to 0.13 Å. Linear response gave its harmonic phonons and their coupling to the electrons, on a mesh that stands for a supercell 11 Å wide. The electrons' smearing of 0.4 eV, with which the phonons were calculated, can hide a weak charge-density wave. For the sums over the Fermi surface, the phonons and their coupling were interpolated onto a much denser mesh.", "Spin fluctuations are left out, and if they are strong here they would lower the transition, or remove it.", "In our test, V and two compounds of Ni got three to five times their measured transitions, and other crystals that are rich in V, Cr or Ni may too.", "The remaining notes are on the crystal's structure and ground state.", "r²SCAN can give a metal moments that are too large, or that the real one lacks, and can choose the wrong order."], "caution": "The crystal's structure or ground state is in some doubt; see the notes after the results.", "values": {"electron_phonon_coupling_lambda": null, "superconducting_temperature_K": null}, "structure": {"cell": {"a": 13.004, "b": 3.636, "c": 6.201, "beta": 116.37}, "sites": [["Ni", "2a", 0, 0, 0], ["V", "4i", 0.2586, 0, 0.2992], ["Se", "4i", 0.112, 0, 0.4473], ["Se", "4i", 0.3646, 0, 0.021]], "relaxed_in": "r²SCAN", "starting_structure": "a measured one from the Crystallography Open Database"}, "ground_state": {"method": "r²SCAN", "program": "dft", "energy_above_hull_meV_per_atom": 15, "magnetic_order": "antiferromagnetic"}, "notes_on_the_results": {"notes": ["No value is given. The ground state has moments, which a run in PBEsol didn't keep, and this calculation is of the crystal without them.", "The run for the linear response has 8.6 times as many states at the Fermi level as the ground state's, so its coupling could be that of another state. Relaxed again, its volume is 8.4% smaller, its cell's proportions change by 7% and its atoms move by up to 0.13 Å. The run's numbers follow all the same. They may be far off.", "Coupling: λ = 0.70, with 0.67 states per eV per atom at r²SCAN's Fermi level. The phonons that couple have a logarithmic mean of 15.7 meV and a root mean square of 19.3 meV, so λ⟨ω²⟩ = 260 meV². That product goes inversely as the mass of the atoms that move, so it weighs light atoms most, and compares the strength of scattering only between crystals of like masses. The highest phonon is 42.3 meV.", "Phonons under 14.6 meV give half of λ. By wavevector, the 37% of the zone that couples most strongly gives half. The three lowest of the 21 branches give 28%. By the atoms that move, Ni gives 0.12, V gives 0.20 and Se gives 0.38.", "Transition: the isotropic Eliashberg equations give 4.4 K with an assumed repulsion of μ* = 0.13 at the phonons' root mean square energy, 6.0 K with 0.10 and 3.1 K with 0.16. McMillan's formula gives 4.8 K, and Allen and Dynes's 5.0 K.", "The anisotropic equations, which let the gap vary over the Fermi surface as it can in a clean crystal, and follow the density of states away from the Fermi level, give 4.7 K. At a quarter of that temperature, the middle 90% of the states at the Fermi level have gaps of 0.48 to 0.89 meV, a spread of 60% of their mean.", "The coupling makes the electrons 1 + λ = 1.70 times as heavy, and with that their heat capacity over the temperature is γ = 18.92 mJ/(mol K²) per formula unit. The bands alone give a plasma energy of E = 2.6 eV and a Fermi speed of v = 0.25 × 10⁶ m/s, in the mean over directions. Without defects, the London penetration depth is then ħc√(1 + λ)/E = 100 nm. Mitrović's fit gives a superconducting gap of Δ = 0.692 meV for the isotropic transition, and so a coherence length of ħv/(πΔ(1 + λ)) = 45.3 nm.", "With an eighth of the points on the mesh for the Fermi surface, λ comes out within 1%, and the transition within 0.1 K. The density of states on the mesh for the Fermi surface is 7% above the converged one, so λ is probably about as much too high. The figure that is given for the states at the Fermi level is the converged one, and not the mesh's. There were 2 runs, in which the phonons' mesh, the k-points and the Fermi surface's mesh stood for supercells of the following widths. At 11, 34 and 92 Å, the Fermi surface wasn't well resolved, and λ was 0.70. The run at 11, 34 and 138 Å gave this result. The phonons' own mesh wasn't refined. The phonons were calculated directly at none of the wavevectors that would double the primitive cell, so an instability there could be missed.", "The remaining notes are on the crystal's structure and ground state.", "Its volume ends 8% larger than in the measured structure from which it began, which is beyond the usual error.", "Learned potentials relaxed some other structures of this formula and put them higher, and DFT didn't calculate them, so one may still be lower.", "In its magnetic order, a distortion shifts atoms by up to 0.02 Å, which is averaged out in the structure that is given.", "The ground state's bands, in r²SCAN, touch or overlap only slightly, and that functional can close a real gap."]}, "run_times": {"this_property": ["r²SCAN single point (7 atoms, 64 k-points): 6 s on 4 vCPUs (AMD EPYC).", "r²SCAN single point (7 atoms, 864 k-points): 11 s on 16 vCPUs (AMD EPYC).", "r²SCAN relaxation, 2 runs (7 atoms): 11 s (384 k-points, 4 steps) and 13 s (288 k-points, 8 steps) on 16 vCPUs (AMD EPYC).", "r²SCAN DFPT electron–phonon coupling with its ground state, Boltzmann resistivity and Eliashberg equations, 2 runs (7 atoms, 405 k-points, 15-point q-mesh): 3.0 h (7,680-point fine k- and q-mesh) and 3.4 h (25,920-point fine k- and q-mesh) on 60 vCPUs (Intel Xeon).", "Together these used 382 vCPU-hours."]}}